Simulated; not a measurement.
{"formula": "La2B8O15", "space_group": "P2/c", "property": "phonon spectrum", "method": {"name": "harmonic phonons by finite displacements in r²SCAN", "program": "The DFT code for the forces and phonopy 4.13 for the interpolation, with our own scripts for the force constants and sums", "known_error": "In our tests of r²SCAN on insulators without moments, the highest optical frequency at Γ, without any longitudinal shift, was typically 1.3% from the measured one (91 crystals) and the entropy at 298 K 1.2% (62), with nine in ten within about 6 and 4%, but one soft polar mode was 30% too low."}, "notes": ["The force constants are from frozen waves at 8 distinct wavevectors, on a superlattice that is at least 8 Å across.", "The LO–TO splitting is from Born charges and ε∞ found by perturbation theory with r²SCAN.", "The optical frequencies at Γ are without the shift of the longitudinal modes.", "On a superlattice under 10 Å across the displacements may be off by 5% or more, since it has few of the long waves on which they rest.", "The sums over the modes are given whether or not the crystal survives to each temperature, and leave out anharmonicity and thermal expansion.", "An instability between the calculated wavevectors could be missed, as could a weak one to a uniform strain.", "The Debye temperature is that of a Debye spectrum with the same mean frequency, and can lie far from the usual one, which rests on the sound waves.", "The dispersion's lines are in the reciprocal axes of the conventional cell, and run from Γ up to the wave that doubles the primitive cell. A point with * is interpolated, which is least sure for the lowest branches, and can make a real mode imaginary. At ζ = 0 the longitudinal modes have their shift for that direction. On a superlattice under 10 Å across, a low mode with * can be off by half or more, as one was in our test of HfVGe. Only the lowest and the highest modes are listed, and … stands for the rest.", "Wavevectors q are in the reciprocal axes of the conventional cell.", "The remaining notes are on the crystal's structure and ground state.", "The gap in r²SCAN is typically 20 to 30% too narrow, by our tests."], "structure": {"cell": {"a": 9.203, "b": 4.221, "c": 12.517, "beta": 116.62}, "sites": [["La", "4g", 0.1444, 0.2339, 0.4475], ["B", "4g", 0.1072, 0.2862, 0.7043], ["B", "4g", 0.2838, 0.2305, 0.2345], ["B", "4g", 0.4048, 0.2823, 0.8733], ["B", "4g", 0.4157, 0.2081, 0.087], ["O", "2e", 0, 0.8467, 0.25], ["O", "4g", 0.0295, 0.2412, 0.5792], ["O", "4g", 0.1418, 0.3788, 0.2355], ["O", "4g", 0.2755, 0.1185, 0.7644], ["O", "4g", 0.2889, 0.2734, 0.123], ["O", "4g", 0.3407, 0.3085, 0.9607], ["O", "4g", 0.4266, 0.3777, 0.3388], ["O", "4g", 0.4454, 0.1277, 0.5916]], "relaxed_in": "r²SCAN", "starting_structure": "a calculated one from the Materials Project"}, "values": {"has_imaginary_modes": false, "highest_frequency_cm-1": 1345, "optical_frequencies_at_gamma_cm-1": [79, 86, 88, 102, 107, 109, 117, 126, 149, 153, 159, 163, 171, 181, 187, 187, 191, 200, 221, 221, 228, 233, 235, 244, 252, 266, 268, 284, 285, 290, 298, 306, 307, 312, 327, 341, 361, 365, 369, 378, 382, 383, 396, 410, 437, 441, 448, 449, 452, 457, 465, 468, 476, 487, 494, 497, 502, 503, 518, 538, 539, 547, 562, 565, 567, 573, 583, 603, 610, 611, 620, 631, 631, 638, 666, 667, 670, 687, 694, 694, 698, 707, 716, 719, 725, 734, 739, 754, 757, 775, 778, 779, 782, 786, 797, 803, 805, 814, 819, 820, 822, 833, 843, 864, 871, 876, 902, 912, 912, 926, 928, 928, 946, 956, 963, 967, 970, 970, 975, 982, 993, 996, 1001, 1022, 1027, 1036, 1036, 1038, 1046, 1057, 1070, 1073, 1074, 1082, 1087, 1100, 1119, 1122, 1123, 1136, 1173, 1188, 1208, 1213, 1238, 1256, 1289], "highest_longitudinal_frequency_at_gamma_cm-1": 1344, "frequencies_at_zone_boundary_cm-1": {"q = (0, 0, 1/2)": [62, 62, 74, 74, 87, 87, 106, 106, 114, 114, 134, 134, 145, 145, 166, 166, 179, 179, 197, 197, 216, 216, 228, 228, 240, 240, 251, 251, 280, 280, 284, 284, 294, 294, 307, 307, 320, 320, 331, 331, 354, 354, 386, 386, 402, 402, 418, 418, 442, 442, 453, 453, 461, 461, 484, 484, 493, 493, 505, 505, 526, 526, 527, 527, 544, 544, 565, 565, 575, 575, 605, 605, 619, 619, 630, 630, 653, 653, 682, 682, 689, 689, 700, 700, 710, 710, 716, 716, 732, 732, 757, 757, 774, 774, 791, 791, 792, 792, 800, 800, 815, 815, 826, 826, 842, 842, 867, 867, 900, 900, 916, 916, 934, 934, 944, 944, 954, 954, 966, 966, 981, 981, 994, 994, 1000, 1000, 1025, 1025, 1039, 1039, 1048, 1048, 1070, 1070, 1081, 1081, 1091, 1091, 1121, 1121, 1130, 1130, 1163, 1163, 1211, 1211, 1232, 1232, 1286, 1286], "q = (1/2, 0, 0)": [62, 77, 79, 81, 83, 88, 103, 108, 125, 136, 138, 146, 149, 151, 163, 169, 176, 184, 199, 201, 210, 211, 223, 224, 226, 231, 238, 251, 262, 263, 270, 281, 288, 295, 302, 304, 306, 314, 344, 350, 358, 375, 378, 393, 404, 415, 416, 418, 437, 441, 446, 446, 478, 482, 487, 488, 491, 497, 504, 508, 511, 518, 522, 524, 527, 544, 557, 570, 585, 595, 596, 600, 613, 616, 637, 640, 640, 657, 680, 684, 690, 694, 700, 702, 710, 710, 711, 729, 737, 740, 750, 771, 776, 777, 777, 784, 793, 798, 804, 805, 812, 820, 825, 825, 828, 837, 860, 869, 896, 900, 904, 911, 918, 941, 944, 948, 950, 961, 962, 966, 979, 985, 1003, 1008, 1012, 1013, 1016, 1033, 1034, 1041, 1044, 1046, 1050, 1065, 1079, 1084, 1086, 1102, 1109, 1123, 1125, 1130, 1142, 1179, 1185, 1195, 1205, 1247, 1285, 1344], "q = (1/2, 0, 1/2)": [70, 70, 85, 85, 88, 88, 103, 103, 128, 128, 146, 146, 147, 147, 168, 168, 175, 175, 199, 199, 208, 208, 221, 221, 229, 229, 246, 246, 271, 271, 277, 277, 292, 292, 307, 307, 311, 311, 329, 329, 381, 381, 389, 389, 400, 400, 416, 416, 430, 430, 452, 452, 476, 476, 489, 489, 503, 503, 505, 505, 521, 521, 528, 528, 538, 538, 545, 545, 579, 579, 604, 604, 614, 614, 639, 639, 654, 654, 693, 693, 695, 695, 701, 701, 705, 705, 710, 710, 740, 740, 752, 752, 772, 772, 791, 791, 797, 797, 803, 803, 815, 815, 826, 826, 830, 830, 867, 867, 898, 898, 909, 909, 928, 928, 945, 945, 957, 957, 961, 961, 986, 986, 1001, 1001, 1011, 1011, 1026, 1026, 1036, 1036, 1045, 1045, 1062, 1062, 1079, 1079, 1099, 1099, 1114, 1114, 1126, 1126, 1165, 1165, 1193, 1193, 1219, 1219, 1317, 1317], "q = (0, 1/2, 0)": [77, 92, 106, 108, 109, 110, 116, 120, 121, 138, 150, 151, 161, 176, 187, 202, 206, 213, 221, 229, 232, 253, 256, 268, 270, 270, 274, 279, 285, 290, 304, 308, 314, 321, 333, 342, 348, 348, 356, 359, 365, 370, 385, 408, 416, 420, 422, 437, 442, 450, 458, 459, 460, 471, 472, 475, 491, 495, 496, 502, 503, 527, 532, 540, 552, 554, 558, 567, 569, 578, 579, 583, 609, 612, 615, 620, 621, 630, 636, 643, 644, 651, 661, 670, 678, 686, 691, 695, 705, 710, 718, 721, 745, 751, 757, 763, 766, 782, 792, 799, 817, 824, 836, 843, 844, 851, 859, 862, 865, 875, 880, 882, 893, 911, 933, 948, 959, 962, 966, 968, 994, 1003, 1004, 1007, 1033, 1047, 1050, 1056, 1059, 1062, 1065, 1077, 1087, 1091, 1120, 1126, 1138, 1139, 1142, 1152, 1153, 1160, 1162, 1167, 1177, 1179, 1237, 1238, 1247, 1256], "q = (1/2, 1/2, 0)": [78, 92, 105, 106, 108, 113, 115, 120, 121, 131, 143, 161, 167, 170, 187, 204, 208, 208, 216, 225, 230, 238, 256, 265, 271, 272, 278, 278, 279, 289, 315, 322, 325, 328, 330, 339, 349, 351, 358, 368, 374, 377, 387, 391, 415, 420, 426, 428, 439, 444, 453, 457, 463, 463, 471, 484, 494, 497, 500, 501, 508, 518, 524, 532, 544, 552, 564, 566, 573, 576, 581, 582, 599, 605, 610, 626, 629, 638, 649, 652, 654, 654, 663, 667, 679, 681, 690, 695, 702, 704, 718, 721, 731, 740, 767, 775, 782, 786, 788, 796, 804, 817, 828, 834, 848, 850, 854, 867, 870, 877, 890, 903, 904, 909, 917, 946, 950, 955, 962, 984, 985, 994, 1020, 1025, 1026, 1032, 1045, 1050, 1059, 1064, 1068, 1079, 1091, 1092, 1128, 1130, 1130, 1137, 1143, 1148, 1155, 1160, 1163, 1171, 1172, 1177, 1231, 1245, 1248, 1257], "q = (0, 1/2, 1/2)": [85, 85, 102, 102, 112, 112, 117, 117, 129, 129, 158, 158, 175, 175, 188, 188, 206, 206, 215, 215, 235, 235, 256, 256, 278, 278, 288, 288, 298, 298, 312, 312, 318, 318, 327, 327, 337, 337, 365, 365, 375, 375, 394, 394, 410, 410, 429, 429, 441, 441, 456, 456, 466, 466, 486, 486, 490, 490, 497, 497, 515, 515, 538, 538, 549, 549, 569, 569, 576, 576, 587, 587, 601, 601, 616, 616, 627, 627, 636, 636, 651, 651, 666, 666, 683, 683, 693, 693, 708, 708, 718, 718, 750, 750, 757, 757, 777, 777, 795, 795, 821, 821, 837, 837, 843, 843, 860, 860, 876, 876, 885, 885, 903, 903, 930, 930, 965, 965, 971, 971, 988, 988, 1020, 1020, 1032, 1032, 1055, 1055, 1064, 1064, 1067, 1067, 1091, 1091, 1118, 1118, 1142, 1142, 1148, 1148, 1157, 1157, 1169, 1169, 1173, 1173, 1236, 1236, 1252, 1252], "q = (1/2, 1/2, 1/2)": [87, 87, 104, 104, 110, 110, 115, 115, 125, 125, 157, 157, 174, 174, 186, 186, 200, 200, 218, 218, 237, 237, 252, 252, 267, 267, 287, 287, 295, 295, 313, 313, 326, 326, 347, 347, 351, 351, 363, 363, 374, 374, 396, 396, 407, 407, 421, 421, 438, 438, 454, 454, 469, 469, 480, 480, 491, 491, 504, 504, 508, 508, 536, 536, 549, 549, 560, 560, 576, 576, 584, 584, 598, 598, 621, 621, 626, 626, 642, 642, 661, 661, 672, 672, 682, 682, 691, 691, 700, 700, 715, 715, 739, 739, 774, 774, 782, 782, 793, 793, 809, 809, 839, 839, 846, 846, 856, 856, 874, 874, 887, 887, 921, 921, 928, 928, 952, 952, 971, 971, 990, 990, 1021, 1021, 1034, 1034, 1045, 1045, 1062, 1062, 1075, 1075, 1088, 1088, 1130, 1130, 1137, 1137, 1146, 1146, 1155, 1155, 1166, 1166, 1175, 1175, 1237, 1237, 1254, 1254]}, "dispersion_cm-1": {"(ζ, 0, 0)": {"ζ = 0": [0, 0, 0, 80, 86, 88, 102, 107, 109, 117, 126, 149, 153, 159, 163, 181, 187, "…", 1208, 1213, 1238, 1289, 1344], "ζ = 1/4*": [42, 53, 77, 82, 86, 88, 98, 105, 108, 122, 124, 146, 153, 156, 160, "…", 1200, 1210, 1241, 1287, 1344], "ζ = 1/2": [62, 77, 79, 81, 83, 87, 103, 108, 125, 136, 138, 146, 149, 151, 163, "…", 1195, 1205, 1247, 1285, 1344]}, "(0, ζ, 0)": {"ζ = 0": [0, 0, 0, 79, 86, 88, 107, 108, 109, 117, 149, 153, 155, 163, 171, 171, 181, "…", 1208, 1213, 1238, 1256, 1305], "ζ = 1/4*": [66, 83, 92, 99, 105, 113, 113, 119, 119, 132, 136, 156, 157, 164, 180, "…", 1197, 1217, 1222, 1260, 1278], "ζ = 1/2": [77, 92, 106, 108, 109, 110, 116, 120, 121, 138, 150, 151, 161, 176, 187, "…", 1179, 1237, 1238, 1247, 1256]}, "(0, 0, ζ)": {"ζ = 0": [0, 0, 0, 80, 86, 88, 102, 109, 110, 117, 126, 149, 153, 159, 163, 181, 185, "…", 1213, 1225, 1238, 1284, 1289], "ζ = 1/4*": [34, 41, 60, 77, 85, 87, 96, 110, 112, 122, 125, 145, 146, 155, 160, "…", 1213, 1227, 1236, 1285, 1288], "ζ = 1/2": [62, 62, 74, 74, 87, 87, 106, 106, 114, 114, 134, 134, 145, 145, 166, 166, 179, 179, 197, 197, 216, 216, 228, 228, 240, 240, 251, 251, 280, 280, "…", 1130, 1130, 1163, 1163, 1211, 1211, 1232, 1232, 1286, 1286]}}, "density_of_states": {"bin_width_cm-1": 100, "percent_of_modes": [3, 9, 10, 9, 9, 8, 10, 8, 8, 7, 9, 7, 3, 0]}, "mean_frequency_cm-1": 632, "mean_frequency_by_element_cm-1": {"La": 129, "B": 845, "O": 586}, "debye_temperature_of_the_mean_frequency_K": 1213, "widest_gap_cm-1": 0, "zero_point_energy_meV_per_atom": 117.6, "vibrational_free_energy_meV_per_atom": {"50 K": 117, "100 K": 117, "200 K": 113, "298 K": 104, "600 K": 52, "1000 K": -64}, "vibrational_entropy_J_per_K_mol_atoms": {"50 K": 0.5, "100 K": 2.1, "200 K": 6.2, "298 K": 10.5, "600 K": 22.2, "1000 K": 33.3}, "isochoric_heat_capacity_J_per_K_mol_atoms": {"50 K": 1.2, "100 K": 3.7, "200 K": 8.7, "298 K": 13.0, "600 K": 20.1, "1000 K": 22.9}, "isochoric_specific_heat_at_298_K_J_per_g_K": 0.536, "mean_on_site_force_constant_N_per_m": {"La": 181, "B": 505, "O": 402}, "rms_displacement_along_one_axis_at_298_K_Å": {"La": 0.068, "B": 0.059, "O": 0.066}, "rms_displacement_along_one_axis_at_0_K_Å": {"La": 0.033, "B": 0.048, "O": 0.05}, "rms_displacement_by_axis_at_298_K_Å": {"La": {"a": 0.063, "b": 0.071, "c": 0.07}, "B": {"a": 0.059, "b": 0.057, "c": 0.061}, "O": {"a": 0.065, "b": 0.065, "c": 0.071}}}, "ground_state": {"method": "r²SCAN", "program": "dft", "energy_above_hull_meV_per_atom": 10, "magnetic_order": "none"}, "notes_on_the_results": {"notes": ["The zone's boundary is listed only where a wave doubles the cell. The softest mode there has 73% of its kinetic energy on La and 20% on O, and moves the atoms mostly along b. La moves furthest.", "The spectrum has no gap wider than 6 cm⁻¹."]}, "run_times": {"this_property": ["r²SCAN single point, 343 runs: from 8 s (50 atoms, 32 k-points) to 42 s (100 atoms, 16 k-points) on 16 vCPUs, summing to 2.4 h.", "r²SCAN DFPT permittivity and Born charges with their ground state (50 atoms, 24 k-points, further k-points of its own for the field's response): 30 s on 16 vCPUs (AMD EPYC).", "phonopy, phonon spectrum and thermal properties from given force constants (50 atoms): 27 s on 4 vCPUs (AMD EPYC).", "phonopy, phonon density of states from given force constants (50 atoms): 10 s on 4 vCPUs (AMD EPYC).", "phonopy, phonon dispersion from given force constants (50 atoms): 3 s on 4 vCPUs (AMD EPYC).", "Together these used 39 vCPU-hours."]}}